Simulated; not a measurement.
{"title": "HF breaking the last Si–Ge back bond of (*Ge)SiH₃, with H₂O as the proton's relay, on Ge(111), with one H on each top Ge atom", "sort": "cleavage of the last back bond", "process": "chemical etching, by neutral molecules or atoms in a vacuum, with no ions, light or solvent", "equation": "(*Ge)SiH₃ + HF(g) + H₂O(g) → *GeH + H₂O(g) + SiH₃F(g)", "notation": "A star marks an atom that is bound to the rest of the solid, a dot a dangling bond, and (g) one molecule or atom in the gas.", "surface": "Ge(111), with one H on each top Ge atom. In place of one H, a further Si atom with H, H and H was bound to the surface.", "molecules": ["HF, hydrogen fluoride", "H₂O, water"], "series": [{"series": "A molecule breaks one of a surface atom's bonds (the etchant: HF; the surface: Ge(111), with one H on each top Ge atom; the site: 1; the bond: to *Ge (a back bond); the atom's end groups: H₃; the atom's bonds to the solid: 1; the added atom: Si)", "what_changes": "the proton's relay", "here": "H₂O"}, {"series": "A molecule breaks one of a surface atom's bonds (the etchant: HF; the proton's relay: H₂O; the surface: Ge(111), with one H on each top Ge atom; the site: 1; the bond: to *Ge (a back bond); the atom's bonds to the solid: 1; the added atom: Si)", "what_changes": "the atom's end groups", "here": "H₃"}], "method": {"slab": "The slab was cut from the bulk crystal, with 3 bilayers and an H-capped back. The lowest bilayer and its H are held. For this record DFT relaxed all but the 27 held atoms of the slab's 75 (Ge₅₄SiH₂₀), in a periodic cell of 12.00 by 12.00 Å at 120° (1.25 nm²) that is 27.5 Å high. The cell's sides and the held atoms' places were set beforehand, with our DFT code, another plane-wave PAW code.", "dft": "Plane-wave PAW DFT in VASP 6.6.1, with a cutoff of 500 eV, a 2×2 mesh of k-points shifted from Γ by 0.5 and 0.5 of a step, Gaussian smearing of 0.01 eV and a dipole correction. Each gas is one molecule in a box, at the same cutoff. The PAW datasets are VASP's F_GW_new, Ge_GW, Ge_d, H_GW, O_GW_new and Si, whose projectors are applied in real space on slabs. Of an element's two, the one with the d shell as valence is for its atoms in the bonds that the search named, those that leave, those bound to N, O or F before the step, and a gas's. Structures were converged on r²SCAN+rVV10's own forces, to 0.045 eV/Å unless a doubt says otherwise, by our optimiser, in which a learned potential only chooses the next point. Each energy is then a single point from a fresh start, with its total moment held at a whole number. Where a closed shell on a slab had orbitals that polarise easily, or a narrow gap, a start with opposed moments was tried too, and a triplet if that won, if the gap was narrow or, in r²SCAN+rVV10, if one atom had filled and empty levels close together. A molecule with a small gap was tried at other total moments. Other methods began from r²SCAN+rVV10's moments, and on a slab kept an open shell's total. The lowest state is given, and that search can miss a lower one. The values in HSE06-D3(BJ), rev-vdW-DF2 and RPBE are such single points on r²SCAN+rVV10's structures, and not those methods' own minima or saddles. RPBE has no dispersion term, so can put a state that dispersion binds, as it does a large adsorbed molecule, far too high. Short launches in RPBE start each run, seed its spins, and print the charges of r²SCAN+rVV10's orbitals, which they then hold still. Their energies and forces, of which VASP can warn, aren't used. HSE06's exact exchange is on VASP's coarser grid (PRECFOCK = Fast), which by an estimate puts about 1% of such cases off by 0.02 to 0.05 eV, or over 10% of a small value.", "search": "Paths were searched with the potential PET-MAD (PET-MAD-S 1.6, learned from r²SCAN without spin), with D3(BJ) added. From 1 choice of reacting atoms it relaxed 179 poses with the bonds half made, tried to climb from 28 of them to saddles, and drove the bonds from 16 other starts, and found 14 paths, repeats included. 4 of the lowest paths were then tried in DFT. The record gives one that runs downhill from the gas if there is one, and otherwise the lowest, preferring those without side reactions. Each saddle has a negative curvature in DFT, and was followed down on both sides. A lower path, or another reaction altogether, may exist. Any barrier between the gas and the path's start wasn't searched for in DFT. Beside those counts, a second search from 40 new starts, with another learned potential, offered DFT two further paths. The lowest product was also sought by a second search, from new starts.", "clusters": "A value “on a cluster” is the slab's in HSE06-D3(BJ), plus the named method's less HSE06-D3(BJ)'s on H15FGe4OSi, which is cut from each structure around the reacting atoms, with H on its 9 cut bonds. A gas is its own cluster. Those runs are PySCF's, all-electron and scalar-relativistic (X2C), with density fitting and no counterpoise correction. The functionals are in x2c-TZVPPall with added diffuse functions, and the VV10 and rVV10 terms are evaluated on densities that were converged without them. CCSD(T) is on restricted Hartree–Fock orbitals in x2c-TZVPPall, with a frozen core, and without the empty natural orbitals that MP2 and HSE06 hardly fill. MP2 adds those orbitals and the step to x2c-QZVPPall with diffuse functions, without extrapolating. Whatever the cluster leaves out, such as most of a molecule's binding by dispersion, stays the hybrid's. As a test of the cut, the change from r²SCAN+rVV10 to HSE06-D3(BJ) in the barrier differs by 0.00 eV between cluster and slab, or 0% of that value. In six steps of deposition, ωB97M-V's values on a cluster lay a mean 0.07 eV (6%) from its values on the whole slab in our DFT code, mostly binding more, and 0.19 eV (25%) for one adsorption.", "zero_point_terms": "They are harmonic, from the vibrations of 13 atoms at and around the reacting bonds, with all the others held. DFT's are from central differences of 0.03 Å, which soften the turning of an X–H, so that a free H₂'s or HF's reads up to about 200i cm⁻¹. "}, "known_errors": ["Where 17 saddles from the same search were set against experiments, mostly for small molecules on silicon and metals, r²SCAN+rVV10's energy from the gas was off by 0.38 eV on average (70% of their mean size), and too low in 16. Against seven measured activation energies of eliminations from silanes, halodisilanes and germanes in the gas, r²SCAN+rVV10 with zero-point terms was off by 0.18 eV on average (8%), and missed our mark on the changes between like reactions (0.28 eV off, or about 100% of their mean size). On those molecules ωB97M-V (7%) and CCSD(T) (5%) met our marks. The highest step of one atom's removal didn't predict the measured activation energies of eight whole etches of Si and SiO₂, and missed our mark. Three of those, all by halogens or their atoms, had a stage for which no path to a stable product was found, and the other five were off by 0.8 eV on average (about 80%). These checks, and any counts of repeated searches, are from calculations in our DFT code, another code. The quickest 26 of 28 steps that were searched afresh in both codes had the same sort of outcome, though in one a search found only a part of the path. Their r²SCAN+rVV10 barriers and other energies differed by a mean 0.018 eV (under 2%), and by at most 0.05 eV but for two reaction energies (0.13 and 0.28 eV), whose searches probably found different products. The other 2 weren't compared.", "In a random 44 steps with a whole barrier, a harder search from another seed moved that by a mean 0.04 eV (3%), and lowered no highest saddle by over 0.05 eV, but in two it found only a barrier 0.3 or 0.5 eV (5 or 48%) higher. Of eight with a partial or stray path, it lowered one by 1.05 eV (75% of those barriers' mean). Of 11 with no barrier, it gave a saddle in one. ", "Energies are electronic ones, extrapolated to no smearing, with no zero-point, thermal or entropy terms and no spin–orbit coupling. They hold for this slab and coverage, and the slab's size wasn't varied for this case."], "reacting_bonds": {"mechanism_searched": "The reacting Si atom gains F, and the Ge atom from which it parts gains H. The proton goes by way of H₂O, which takes it and gives up one of its own.", "site_and_mechanism": "by a relay", "bonds_to_form": ["Si72–F76", "O78–H77", "Ge46–H79"], "bonds_to_break": ["F76–H77", "O78–H79", "Si72–Ge46"]}, "outcome": "Two saddles were found on the path.", "values": [{"quantity": "barrier", "definition": "The energy of saddle 1 less that of the path's start. It's the path's largest rise from a minimum to a later saddle.", "eV": {"r²SCAN+rVV10": 0.97, "CCSD(T) on a cluster": 1.2, "HSE06-D3(BJ)": 1.08, "rev-vdW-DF2": 0.89, "RPBE": 1.13, "ωB97M-V on a cluster": 1.1}, "agreement": "The slab's 3 methods with dispersion span 0.19 eV, or 20% of r²SCAN+rVV10's value.", "zero_point_term_to_add_eV": {"r²SCAN+rVV10": 0.03}}, {"quantity": "saddle's energy from the gas", "definition": "The energy of saddle 1 less that of the reactants apart. It's negative where the saddle lies below the gas's level.", "eV": {"r²SCAN+rVV10": 0.24, "CCSD(T) on a cluster": 0.61, "HSE06-D3(BJ)": 0.43, "rev-vdW-DF2": 0.21, "RPBE": 0.92, "ωB97M-V on a cluster": 0.45}, "agreement": "The slab's 3 methods with dispersion agree on the sign, and span 0.22 eV, or 92% of r²SCAN+rVV10's value. RPBE, without dispersion, has the same sign as r²SCAN+rVV10.", "zero_point_term_to_add_eV": {"r²SCAN+rVV10": 0.19}}, {"quantity": "reverse barrier", "definition": "The energy of saddle 1 less that of the path's end. It's the largest such rise on the way back from the path's end.", "eV": {"r²SCAN+rVV10": 1.49, "CCSD(T) on a cluster": 1.84, "HSE06-D3(BJ)": 1.51, "rev-vdW-DF2": 1.33, "RPBE": 1.67, "ωB97M-V on a cluster": 1.73}, "agreement": "The slab's 3 methods with dispersion span 0.18 eV, or 12% of r²SCAN+rVV10's value.", "zero_point_term_to_add_eV": {"r²SCAN+rVV10": 0.09}}, {"quantity": "adsorption energy", "definition": "The energy of the path's start less that of the reactants apart. It's negative where the gas binds, before it reacts. Only places near the reacting sites were searched.", "eV": {"r²SCAN+rVV10": -0.72, "CCSD(T) on a cluster": -0.59, "HSE06-D3(BJ)": -0.65, "rev-vdW-DF2": -0.68, "RPBE": -0.21, "ωB97M-V on a cluster": -0.65}, "agreement": "The slab's 3 methods with dispersion agree on the sign, and span 0.07 eV, or 10% of r²SCAN+rVV10's value. RPBE, without dispersion, has the same sign as r²SCAN+rVV10.", "zero_point_term_to_add_eV": {"r²SCAN+rVV10": 0.16}}, {"quantity": "reaction energy", "definition": "The energy of the products apart less that of the reactants apart. It's negative where the step releases energy. The surface after was relaxed from this path's end, and may not be in its lowest form.", "eV": {"r²SCAN+rVV10": -0.84, "CCSD(T) on a cluster": -0.8, "HSE06-D3(BJ)": -0.59, "rev-vdW-DF2": -0.73, "RPBE": -0.92, "ωB97M-V on a cluster": -0.81}, "agreement": "The slab's 3 methods with dispersion agree on the sign, and span 0.25 eV, or 30% of r²SCAN+rVV10's value. RPBE, without dispersion, has the same sign as r²SCAN+rVV10.", "zero_point_term_to_add_eV": {"r²SCAN+rVV10": 0.02}}, {"quantity": "reaction energy before anything leaves", "definition": "The energy of the path's end less that of the reactants apart.", "eV": {"r²SCAN+rVV10": -1.25, "CCSD(T) on a cluster": -1.23, "HSE06-D3(BJ)": -1.08, "rev-vdW-DF2": -1.13, "RPBE": -0.75, "ωB97M-V on a cluster": -1.28}, "agreement": "The slab's 3 methods with dispersion agree on the sign, and span 0.17 eV, or 14% of r²SCAN+rVV10's value. RPBE, without dispersion, has the same sign as r²SCAN+rVV10.", "zero_point_term_to_add_eV": {"r²SCAN+rVV10": 0.1}}, {"quantity": "desorption energy of what leaves", "definition": "The energy of the products apart less that of the path's end. It includes the surface's relaxation afterwards, and no barrier to it was searched for.", "eV": {"r²SCAN+rVV10": 0.41, "CCSD(T) on a cluster": 0.44, "HSE06-D3(BJ)": 0.49, "rev-vdW-DF2": 0.4, "RPBE": -0.16, "ωB97M-V on a cluster": 0.47}, "agreement": "The slab's 3 methods with dispersion agree on the sign, and span 0.09 eV, or 22% of r²SCAN+rVV10's value. RPBE, without dispersion, has the opposite sign to r²SCAN+rVV10.", "zero_point_term_to_add_eV": {"r²SCAN+rVV10": -0.08}}], "rate_constants": {"about": "log₁₀ of rates in s⁻¹ over one saddle at one site, by harmonic transition-state theory. Each takes its method's energies, and r²SCAN+rVV10's quantum vibrations of the atoms that the zero-point terms cover, with those under 50 cm⁻¹ raised to that. The spread is that of the methods with dispersion. It isn't the whole error, since tunnelling, other paths, anharmonic motion and the other atoms' entropy are left out. None is given where a barrier is too low for the theory, or from a molecule that the method binds by under 3kT. They haven't been checked against measurements, and aren't rates of growth or etching.", "tables": [{"of": "From the path's start over saddle 1. The molecule can desorb instead, so this doesn't rank gases by how readily they react.", "rates": [{"celsius": 25, "log10_per_second": {"r²SCAN+rVV10": -6.0, "CCSD(T) on a cluster": -9.9, "HSE06-D3(BJ)": -7.9, "rev-vdW-DF2": -4.6, "RPBE": null, "ωB97M-V on a cluster": -8.2}, "spread_in_decades": 5.3}, {"celsius": 250, "log10_per_second": {"r²SCAN+rVV10": 0.8, "CCSD(T) on a cluster": -1.5, "HSE06-D3(BJ)": -0.4, "rev-vdW-DF2": 1.5, "RPBE": null, "ωB97M-V on a cluster": -0.5}, "spread_in_decades": 3.0}, {"celsius": 600, "log10_per_second": {"r²SCAN+rVV10": 4.2, "CCSD(T) on a cluster": 2.9, "HSE06-D3(BJ)": 3.6, "rev-vdW-DF2": 4.7, "RPBE": null, "ωB97M-V on a cluster": 3.5}, "spread_in_decades": 1.8}]}, {"of": "Backwards from the path's end over saddle 1. The molecule can desorb instead, so this doesn't rank gases by how readily they react.", "rates": [{"celsius": 25, "log10_per_second": {"r²SCAN+rVV10": -16.4, "CCSD(T) on a cluster": -22.3, "HSE06-D3(BJ)": -16.7, "rev-vdW-DF2": -13.7, "RPBE": null, "ωB97M-V on a cluster": -20.4}, "spread_in_decades": 8.6}, {"celsius": 250, "log10_per_second": {"r²SCAN+rVV10": -5.4, "CCSD(T) on a cluster": -8.8, "HSE06-D3(BJ)": -5.6, "rev-vdW-DF2": -3.9, "RPBE": null, "ωB97M-V on a cluster": -7.7}, "spread_in_decades": 4.9}, {"celsius": 600, "log10_per_second": {"r²SCAN+rVV10": 0.2, "CCSD(T) on a cluster": -1.8, "HSE06-D3(BJ)": 0.1, "rev-vdW-DF2": 1.1, "RPBE": null, "ωB97M-V on a cluster": -1.1}, "spread_in_decades": 2.9}]}]}, "notes": ["A separate search over sites and conformers found no product of this equation alone that lies more than 0.05 eV below this path's."], "states": {"about": "All of these are r²SCAN+rVV10's, unless a key names another method. An atom's number is its place in the cell, and a bonded neighbour is any atom within about 1.3 times the sum of the covalent radii, which at a saddle can be a mere contact. Energies count from the surface before the step, with any arriving gas far away. An imaginary wavenumber is from DFT's curvature along a direction that the optimiser's model gave, so its size is roughly a lower limit. A slab's gap and edges are those of the whole thin slab at its k-points, surface states and underside included, so they aren't the material's own. Those points omit Γ, so they can overstate even the slab's gap, and serve only to compare states. Where a molecule has no bound empty level, its LUMO is a state of its box. The dipole is the whole cell's, and is positive where its positive end is on top. Bader's charges are left out where their basins were doubtful, and on a slab with covalent bonds between like atoms, where their signs can mislead. Hirshfeld's are on another scale, and are usually several times smaller. ", "in_order": [{"state": "the surface before the step", "is": "a minimum", "lengths_Å": {"Si72–Ge46": 2.38}, "stiff_vibrations_per_cm": [2200, 2216, 2217], "bonded_neighbours_Å": {"Ge46": "Si72 2.38, Ge39 2.44, Ge40 2.44, Ge37 2.44", "Si72": "H75 1.48, H74 1.48, H73 1.48, Ge46 2.38"}, "hirshfeld_charges_e": {"Ge46": -0.01, "Si72": 0.21}, "gap_eV": {"r²SCAN+rVV10": 1.49, "HSE06-D3(BJ)": 1.82}, "band_edges_from_the_vacuum_eV": {"r²SCAN+rVV10": {"highest_filled": -4.67, "lowest_empty": -3.19}, "HSE06-D3(BJ)": {"highest_filled": -4.87, "lowest_empty": -3.05}}, "dipole_e_Å": 0.01}, {"state": "the first arriving gas", "is": "a molecule of HF", "lengths_Å": {"F76–H77": 0.92}, "stiff_vibrations_per_cm": [4055], "bonded_neighbours_Å": {"F76": "H77 0.92", "H77": "F76 0.92"}, "hirshfeld_charges_e": {"F76": -0.22, "H77": 0.22}, "homo_lumo_gap_eV": {"r²SCAN+rVV10": 9.72, "HSE06-D3(BJ)": 10.73}}, {"state": "the second arriving gas", "is": "a molecule of H₂O", "lengths_Å": {"O78–H79": 0.96}, "stiff_vibrations_per_cm": [1629, 3778, 3882], "bonded_neighbours_Å": {"O78": "H79 0.96, H80 0.96", "H79": "O78 0.96"}, "hirshfeld_charges_e": {"O78": -0.31, "H79": 0.15}, "homo_lumo_gap_eV": {"r²SCAN+rVV10": 7.19, "HSE06-D3(BJ)": 7.95}}, {"state": "the path's start", "is": "a minimum", "energy_eV": -0.72, "lengths_Å": {"Si72–F76": 3.03, "O78–H77": 1.59, "Ge46–H79": 6.29, "F76–H77": 0.96, "O78–H79": 0.97, "Si72–Ge46": 2.38}, "stiff_vibrations_per_cm": [1631, 2192, 2229, 2247, 3231, 3634, 3816], "bonded_neighbours_Å": {"Ge46": "Si72 2.38, Ge39 2.44, Ge40 2.45, Ge37 2.45", "Si72": "H73 1.48, H75 1.48, H74 1.49, Ge46 2.38", "F76": "H77 0.96", "H77": "F76 0.96", "O78": "H80 0.96, H79 0.97", "H79": "O78 0.97"}, "hirshfeld_charges_e": {"Ge46": 0.0, "Si72": 0.21, "F76": -0.21, "H77": 0.12, "O78": -0.21, "H79": 0.14}, "gap_eV": {"r²SCAN+rVV10": 1.48, "HSE06-D3(BJ)": 1.82}, "dipole_e_Å": -0.05}, {"state": "saddle 1", "is": "a saddle", "energy_eV": 0.24, "lengths_Å": {"Si72–F76": 1.74, "O78–H77": 1.05, "Ge46–H79": 3.82, "F76–H77": 1.37, "O78–H79": 1.01, "Si72–Ge46": 2.64}, "angles_deg": {"H77–F76–Si72": 132, "Ge46–Si72–F76": 85, "F76–H77–O78": 172, "H79–O78–H77": 107, "O78–H79–Ge46": 83, "Si72–Ge46–H79": 81}, "stiff_vibrations_per_cm": [1624, 1669, 2050, 2147, 2215, 2362, 2890, 3040], "bonded_neighbours_Å": {"Ge46": "Ge40 2.46, Ge39 2.46, Ge37 2.47, Si72 2.64", "Si72": "H75 1.48, H73 1.49, H74 1.50, F76 1.74, Ge46 2.64", "F76": "Si72 1.74", "H77": "O78 1.05", "O78": "H80 1.01, H79 1.01, H77 1.05", "H79": "O78 1.01"}, "hirshfeld_charges_e": {"Ge46": -0.04, "Si72": 0.26, "F76": -0.16, "H77": 0.14, "O78": -0.09, "H79": 0.14}, "gap_eV": {"r²SCAN+rVV10": 1.47, "HSE06-D3(BJ)": 1.8}, "dipole_e_Å": 0.05}, {"state": "intermediate 1", "is": "a minimum", "energy_eV": 0.01, "lengths_Å": {"Si72–F76": 1.64, "O78–H77": 1.0, "Ge46–H79": 3.49, "F76–H77": 1.66, "O78–H79": 1.02, "Si72–Ge46": 3.45}}, {"state": "saddle 2", "is": "a saddle", "energy_eV": 0.09, "lengths_Å": {"Si72–F76": 1.65, "O78–H77": 1.0, "Ge46–H79": 2.79, "F76–H77": 1.58, "O78–H79": 0.99, "Si72–Ge46": 3.59}, "angles_deg": {"H77–F76–Si72": 134, "Ge46–Si72–F76": 79, "F76–H77–O78": 170, "H79–O78–H77": 105, "O78–H79–Ge46": 119, "Si72–Ge46–H79": 80}, "imaginary_wavenumber_per_cm": 268, "stiff_vibrations_per_cm": [1620, 1636, 2239, 2280, 2312, 2425, 3114, 3309], "bonded_neighbours_Å": {"Ge46": "Ge40 2.48, Ge39 2.48, Ge37 2.49", "Si72": "H75 1.47, H74 1.47, H73 1.48, F76 1.65", "F76": "Si72 1.65", "H77": "O78 1.00", "O78": "H79 0.99, H77 1.00, H80 1.04", "H79": "O78 0.99"}, "hirshfeld_charges_e": {"Ge46": -0.11, "Si72": 0.39, "F76": -0.15, "H77": 0.16, "O78": -0.07, "H79": 0.16}, "gap_eV": {"r²SCAN+rVV10": 1.43, "HSE06-D3(BJ)": 1.76}, "dipole_e_Å": 0.53}, {"state": "the path's end", "is": "a minimum", "energy_eV": -1.25, "lengths_Å": {"Si72–F76": 1.61, "O78–H77": 0.97, "Ge46–H79": 1.54, "F76–H77": 2.03, "O78–H79": 2.74, "Si72–Ge46": 4.07}, "stiff_vibrations_per_cm": [1634, 2076, 2244, 2259, 2267, 3733, 3835], "bonded_neighbours_Å": {"Ge46": "H79 1.54, Ge39 2.43, Ge40 2.43, Ge37 2.44", "Si72": "H75 1.48, H74 1.48, H73 1.48, F76 1.61", "F76": "Si72 1.61", "H77": "O78 0.97", "O78": "H80 0.96, H77 0.97", "H79": "Ge46 1.54"}, "hirshfeld_charges_e": {"Ge46": 0.06, "Si72": 0.4, "F76": -0.18, "H77": 0.12, "O78": -0.29, "H79": -0.06}, "gap_eV": {"r²SCAN+rVV10": 1.48, "HSE06-D3(BJ)": 1.82}, "dipole_e_Å": -0.02}, {"state": "the surface after the step", "is": "a minimum", "lengths_Å": {"Ge46–H79": 1.54}, "stiff_vibrations_per_cm": [2038], "bonded_neighbours_Å": {"Ge46": "H79 1.54, Ge39 2.44, Ge40 2.44, Ge37 2.44", "H79": "Ge46 1.54"}, "hirshfeld_charges_e": {"Ge46": 0.05, "H79": -0.06}, "gap_eV": {"r²SCAN+rVV10": 1.49, "HSE06-D3(BJ)": 1.82}, "band_edges_from_the_vacuum_eV": {"r²SCAN+rVV10": {"highest_filled": -4.69, "lowest_empty": -3.2}, "HSE06-D3(BJ)": {"highest_filled": -4.87, "lowest_empty": -3.05}}, "dipole_e_Å": 0.0}, {"state": "the first leaving gas", "is": "a molecule of H₂O", "lengths_Å": {"O78–H77": 0.96}, "stiff_vibrations_per_cm": [1635, 3781, 3884], "bonded_neighbours_Å": {"H77": "O78 0.96", "O78": "H77 0.96, H80 0.96"}, "hirshfeld_charges_e": {"H77": 0.15, "O78": -0.31}, "homo_lumo_gap_eV": {"r²SCAN+rVV10": 7.19, "HSE06-D3(BJ)": 7.96}}, {"state": "the second leaving gas", "is": "a molecule of SiH₃F", "lengths_Å": {"Si72–F76": 1.6}, "stiff_vibrations_per_cm": [2243, 2252, 2252], "bonded_neighbours_Å": {"Si72": "H73 1.48, H75 1.48, H74 1.48, F76 1.60", "F76": "Si72 1.60"}, "hirshfeld_charges_e": {"Si72": 0.43, "F76": -0.2}, "homo_lumo_gap_eV": {"r²SCAN+rVV10": 8.0, "HSE06-D3(BJ)": 8.61}}]}, "structures": {"about": "Positions in Å of the reacting groups and the atoms that hold them, with the vacuum along +z. The minima and saddles are r²SCAN+rVV10's. The slab is periodic in its plane, so two bonded atoms may be printed a cell apart.", "the path's start": "Ge37 2.03 8.06 14.06; Ge39 4.01 4.62 14.12; Ge40 5.99 8.07 14.06; Ge46 4.01 6.93 14.93; Si72 4.01 7.24 17.28; H73 5.22 6.68 17.91; H74 4.02 8.72 17.46; H75 2.77 6.71 17.90; F76 4.05 4.24 17.68; H77 3.79 3.34 17.89; O78 3.32 1.87 18.23; H79 3.61 1.23 17.56; H80 2.36 1.81 18.23", "saddle 1": "Ge37 2.08 8.05 14.11; Ge39 4.00 4.71 14.05; Ge40 5.93 8.05 14.10; Ge46 4.01 6.92 15.15; Si72 3.75 7.82 17.62; H73 4.20 8.38 18.93; H74 4.02 9.03 16.76; H75 2.29 7.60 17.66; F76 4.47 6.31 18.10; H77 4.16 5.01 17.77; O78 4.05 3.98 17.59; H79 4.83 3.70 17.02; H80 3.22 3.82 17.04", "saddle 2": "Ge37 2.11 8.02 14.13; Ge39 4.01 4.76 14.03; Ge40 5.91 8.02 14.11; Ge46 4.03 6.91 15.27; Si72 2.77 8.23 18.36; H73 2.26 8.81 19.62; H74 4.00 8.89 17.92; H75 1.71 8.16 17.34; F76 3.12 6.68 18.79; H77 3.43 5.36 17.98; O78 3.73 4.48 17.60; H79 4.43 4.71 16.94; H80 2.96 4.07 17.03", "the path's end": "Ge37 2.01 8.08 14.10; Ge39 4.01 4.62 14.09; Ge40 6.01 8.09 14.05; Ge46 4.02 6.93 14.85; Si72 2.89 8.59 18.38; H73 2.26 9.49 19.37; H74 4.01 9.26 17.69; H75 1.89 8.07 17.43; F76 3.49 7.33 19.18; H77 3.91 5.47 18.48; O78 4.04 4.67 17.96; H79 4.08 6.91 16.39; H80 3.17 4.26 17.92"}, "run_times": ["relaxations with the learned potential PET-MAD and D3(BJ) (75 atoms): 42 s on 8 vCPUs (AMD EPYC).", "search for the step's paths with the learned potential PET-MAD and D3(BJ) (80 atoms): 4,146 s on 16 vCPUs (AMD EPYC).", "starts for a second search with the learned potential PET-MAD and D3(BJ) (80 atoms): 204 s on 8 vCPUs (Intel Xeon).", "searches for saddles and their ends with a learned potential, and not DFT (80 atoms): 136 s on one shared H100.", "single points on a second search's paths with the learned potential PET-MAD and D3(BJ) (80 atoms): 81 s on 4 vCPUs (Intel Xeon).", "search for the lowest product with the learned potential PET-MAD and D3(BJ), 2 runs (77 to 80 atoms): 64 to 76 s each on 16 vCPUs (Intel Xeon).", "first guesses at the step's saddles with the learned potential PET-MAD and D3(BJ) (77 atoms): 161 s on 16 vCPUs (Intel Xeon).", "relaxations with a learned potential, and not DFT (72 atoms): 18 s on one shared H100.", "checks of the proposed structures with the learned potential PET-MAD and D3(BJ) (77 atoms): 28 s on 8 vCPUs (Intel Xeon).", "single points of a molecule or a capped cluster in HSE06-D3(BJ), ωB97M-V, r²SCAN+rVV10, in a triple-zeta basis, in PySCF, 10 runs (2 to 22 atoms): 9 to 226 s each on 8 vCPUs (AMD EPYC, Intel Xeon).", "CCSD(T) of a molecule or a capped cluster in a triple-zeta basis, with MP2 in a quadruple-zeta one, in PySCF, 2 runs (14 to 17 atoms): 269 to 859 s each on 16 vCPUs (AMD EPYC).", "CCSD(T) of a molecule or a capped cluster in a triple-zeta basis, with MP2 in a quadruple-zeta one, in PySCF, 4 runs (2 to 5 atoms): 6 to 12 s each on 8 vCPUs (AMD EPYC, Intel Xeon).", "CCSD(T) of a molecule or a capped cluster in a triple-zeta basis, with MP2 in a quadruple-zeta one, in PySCF, in which at least one calculation stopped for want of memory, 4 runs (22 atoms): 55 to 65 s each on 16 vCPUs (AMD EPYC).", "CCSD(T) of a molecule or a capped cluster in a triple-zeta basis, with MP2 in a quadruple-zeta one, in PySCF, 4 runs (22 atoms): 1,217 to 2,010 s each on 32 vCPUs (AMD EPYC)."]}